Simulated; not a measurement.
{"formula": "CrGeO4", "space_group": "Cmmm", "property": "relaxed structure and formation energy", "method": {"name": "r²SCAN+U (U = 1 eV on Cr)", "program": "dft", "known_error": "On oxides and halides with a U in our tests, it missed measured formation enthalpies by 0.03 eV per atom and volumes by 1% on average. Its competing phases and elements may have used any of our builds. Put on one zero, their energies agreed within 0.13 meV per atom in nine of ten, but about one magnetic run in fifty ended in another state."}, "notes": ["A learned potential took the relaxation's first steps, and DFT finished it. No distortion of lower symmetry was looked for, except any that an order of spins or orbitals brings, so the crystal may be unstable against one.", "The hull is built from a list of measured and predicted phases of these elements, in the same method. Most of those were relaxed by a learned potential and then loosely by DFT, which in a few left the potential's cell as it was.", "The energies of the metals with a U, and of O₂, F₂ and Cl₂, each have a shift that is fitted to measured formation enthalpies.", "A label such as O1 counts that element's sites, in the structure's order.", "The formation energy is relative to Cr's fitted energy, diamond Ge and O₂'s fitted energy.", "r²SCAN+U can choose the wrong magnetic order, or give one to a crystal that really has none."], "caution": "Some of these results are doubtful; see the notes after them.", "values": {"formation_energy_eV_per_atom": -1.962, "energy_above_hull_meV_per_atom": 35, "band_gap_eV": 0.0, "states_at_fermi_level_per_eV_per_atom": 0.08, "unenhanced_sommerfeld_coefficient_mJ_per_K2_per_mol_of_atoms": 0.19, "density_g_per_cm3": 5.51, "volume_Å3_per_atom": 9.48, "magnetic_order": "ferromagnetic", "kind_of_order_is_decided_in_this_method": true, "net_moment_μB_per_formula_unit": 2.0, "dimensions_of_bonding": 3, "is_polar": false, "nearest_neighbours_Å": {"Ge–O": 1.88, "Cr–O": 1.89}, "neighbours": {"Cr": "6 O (4 at 1.89 and 2 at 1.94 Å) [CrO₆ octahedron, angles 81 to 99°]", "Ge": "6 O (4 at 1.88 and 2 at 1.91 Å) [GeO₆ octahedron, angles 80 to 100°]", "O1": "2 Cr at 1.89 Å and 1 Ge at 1.91 Å", "O2": "2 Ge at 1.88 Å and 1 Cr at 1.94 Å"}, "shortest_distances_of_other_pairs_Å": {"Cr–Cr": 2.88, "Ge–Ge": 2.88, "Cr–Ge": 3.45}, "lowest_mixture_of_other_formulas": [{"formula": "CrO2", "space_group": "P4_2/mnm", "share_of_atoms": 0.5, "formation_energy_eV_per_atom": -2.077, "structure_is_from": "the Materials Project"}, {"formula": "GeO2", "space_group": "P4_2/mnm", "share_of_atoms": 0.5, "formation_energy_eV_per_atom": -1.917, "structure_is_from": "the Materials Project"}], "energy_above_that_mixture_meV_per_atom": 35}, "structure": {"cell": {"a": 6.276, "b": 6.292, "c": 2.88}, "sites": [["Cr", "2a", 0, 0, 0], ["Ge", "2c", 0.5, 0, 0.5], ["O", "4h", 0.1958, 0, 0.5], ["O", "4i", 0, 0.3077, 0]], "relaxed_in": "r²SCAN+U (U = 1 eV on Cr)", "before_relaxation": {"source": "a calculated one from the Open Quantum Materials Database", "space_group": "Cmmm", "cell": {"a": 6.242, "b": 6.243, "c": 2.94}, "sites": [["Cr", "2a", 0, 0, 0], ["Ge", "2c", 0.5, 0, 0.5], ["O", "4h", 0.1992, 0, 0.5], ["O", "4i", 0, 0.3046, 0]]}}, "notes_on_the_results": {"notes": ["The states at the Fermi level are averaged over about 0.1 eV. Its bands overlap so little that this average may be what gives it most of them, so they and the Sommerfeld coefficient are only rough.", "Through its 6 O, Cr shares edges with 2 Cr, and corners with 8 Ge. Through its 6 O, Ge shares edges with 2 Ge, and corners with 8 Cr.", "Another structure of this formula, one from Alexandria in space group I4_1md, lies 13 meV per atom below the crystal. That structure has a formation energy of −1.975 eV per atom and 9.4 Å³ per atom, and is listed with 12 atoms in its primitive cell. On its own mesh of k-points, that structure's gap is zero in r²SCAN+U (a full calculation may find another magnetic order, and a gap that differs by about 1 eV).", "Occupations of the d shells' natural orbitals, out of 1 for each spin, with U = 1 eV on Cr: Cr, majority 0.97, 0.80, 0.72, 0.38, 0.37 and minority 0.30, 0.29, 0.14, 0.13, 0.10.", "The electrons with a U may settle in several states, and this is the lowest that a search found in this cell.", "It has no gap, as the valence and conduction bands overlap, by at least 0.12 eV.", "The crystal comes out as a metal with its U, which suits insulators: a U favours moments, and an order of charges or orbitals that would open a gap can be missed."]}, "run_times": {"relaxation_and_ground_state": ["The learned potential PET-OMat, first guess at the structure, which DFT may not use (6 atoms): 10 s on 4 vCPUs (AMD EPYC).", "r²SCAN+U single point, 21 runs: from 5 s (6 atoms, 448 k-points, light settings) to 21 s (12 atoms, 7×7×7 k-mesh, spin-polarised) on 4 vCPUs, summing to 3.2 min.", "r²SCAN+U single point, 5 runs (spin-polarised, light settings): from 6 s (12 atoms, 256 k-points) to 13 s (24 atoms, 128 k-points) on 16 vCPUs, summing to 44 s.", "r²SCAN+U search for the lowest filling of the orbitals, 2 runs (6 atoms, 54 k-points, spin-polarised, light settings): 5 to 14 s each on 4 vCPUs.", "r²SCAN+U relaxation (6 atoms, 300 k-points, spin-polarised, 7 steps): 16 s on 4 vCPUs (AMD EPYC).", "r²SCAN+U relaxation, 2 runs (spin-polarised): 5 s (12 atoms, 192 k-points, 6 steps) and 6 s (6 atoms, 700 k-points, 2 steps) on 16 vCPUs (AMD EPYC).", "r²SCAN+U single point (12 atoms, 224 k-points, spin-polarised, light settings): 19 s on 4 vCPUs (AMD EPYC).", "r²SCAN+U single point with band energies, 3 runs (6 atoms, 1,584 k-points, spin-polarised): from 8 s (bands at 552 k-points) to 15 s (bands at 951 k-points) on 16 vCPUs (AMD EPYC), summing to 34 s.", "r²SCAN+U single point with band energies, 3 runs (6 atoms, 1,584 k-points, spin-polarised): from 23 s (bands at 9 k-points) to 27 s (bands at 27 k-points) on 4 vCPUs (Intel Xeon), summing to 74 s.", "Together these used 46 vCPU-minutes."]}}